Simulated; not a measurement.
{"material": "amorphous Nb₂Si₂O₉ on Ge", "family": "amorphous insulators on silicon, germanium and other cubic channels", "design": {"channel": "Ge", "host": "Nb", "guest": "Si", "share": 0.5, "nitrogen": 0}, "what": "one periodic stack of amorphous Nb₂Si₂O₉ and Ge(001), with two interfaces", "formula": "Nb20Ge88O106Si20", "method": "A stack is periodic, with two abrupt interfaces on Ge(001), and has no native oxide, interlayer, hydrogen or fixed charge. The insulator has just enough extra anions to take the electrons of the faces' cut bonds. The insulator was melted and quenched between the faces by the learned potential PET-MAD, with every mass set to 25 u, under restraints that keep the channel whole, its back bonds free of anions, the anions apart and the film unpolarised. Then r²SCAN relaxed it for up to about eight steps at one k-point, with the channel's inner planes held, and lined up the two sides by the potentials at their atoms. The insulator's edges are medians over 6 cells of the glass alone, which PET-MAD quenched and r²SCAN relaxed. They are from PBE0 with 1/ε∞ of exact exchange, in one snapshot of PET-MAD's zero-point and 300 K vibrations. The channel's edges are HSE06's at r²SCAN's lattice, with the valence edge raised as spin–orbit coupling raises r²SCAN's. The code is our DFT code, but for the channel's lattice and spin–orbit shift and the glass's ε∞, which are VASP's.", "check_against_measurements": {"summary": "This method failed its check, against internal photoemission from one group on 12 channels and photoemission from seven groups on silicon. Between channels, a change in the insulator's conduction edge over the channel's valence edge was 0.68 eV off (root mean square), where 0.5 was allowed and predicting no change gives 0.70. A change of insulator was 0.69 eV off for electrons, against 0.64, and 0.87 for holes, against 0.92. Without silica, both were about twice as far off as predicting no change. Against internal photoemission, the conduction edges of insulators other than silica lay 0.5 eV too low on silicon, on average, and 0.5 eV too high on germanium. Barriers for holes were 0.7 eV too high on average, and Al₂O₃'s and HfO₂'s on silicon 0.9 to 2.3 eV too high. Nine of the alloy channels weren't compared, SiGe among them. The channel's gap, which the barrier for electrons subtracts, is unchecked, as are the density, the permittivity and the bonds.", "properties": {}}, "caveats": ["The potential feels no long-range field, and it sets where the ions near the interface end up, and so the interface's dipole. Melting eight pairs again in r²SCAN moved their mean barriers by up to 0.7 eV, and the standard errors leave that out.", "A stack has a gap if r²SCAN gives it over 0.3 eV at its one k-point. The others are averaged in, and the mean is unsound if they are the majority.", "By our own rule, a cell is partly crystallised if its cations' strongest Bragg peak is over half a perfect crystal's. Glassy ones have 0.15 to 0.4 of it, and some lie between.", "The hybrid's gaps of these glasses can miss those of real films by about 2 eV either way. Silica's is 9.9 eV against a measured 8.9 (Afanas'ev and Stesmans, 2000)."], "this_stack": {"electron_barrier_ev": 2.186, "hole_barrier_ev": 3.893, "r2scan_gap_at_one_k_point_ev": 0.651}, "mean_of_all_stacks": {"electron_barrier_ev": 1.44, "hole_barrier_ev": 4.638, "percent_with_a_gap": 80.0}, "partly_crystallised": false, "strongest_bragg_peak_of_the_cations": 0.243, "mean_atom_of_the_channel_faces": {"bonds_to_insulator_anions": 2.062, "bonds_to_insulator_cations": 0.0, "bonds_along_the_face": 0.0, "share_with_under_four_bonds": 0.062}, "largest_force_left_ev_angstrom": 0.057, "quench_ps": 14.1, "structure_from_learned_potential": {"lattice_angstrom": [[11.361, 0.0, 0.0], [0.0, 11.361, 0.0], [0.0, 0.0, 32.59]], "sites_fractional": [["Ge", 0.0459, 0.0266, 0.4298], ["Ge", 0.2493, 0.2282, 0.4515], ["Ge", 0.9759, 0.4987, 0.4419], ["Ge", 0.2679, 0.7707, 0.4327], ["Ge", 0.4776, 0.9736, 0.4341], ["Ge", 0.7573, 0.1894, 0.4484], ["Ge", 0.5249, 0.5202, 0.4284], ["Ge", 0.7279, 0.734, 0.4327], ["Ge", 0.1297, 0.3761, 0.4033], ["Ge", 0.3756, 0.1312, 0.3961], ["Ge", 0.1384, 0.8795, 0.3872], ["Ge", 0.3761, 0.6272, 0.3901], ["Ge", 0.6381, 0.3554, 0.3976], ["Ge", 0.8919, 0.1324, 0.3921], ["Ge", 0.6261, 0.879, 0.3905], ["Ge", 0.8756, 0.6271, 0.392], ["Ge", 0.0103, 0.2626, 0.3505], ["Ge", 0.2589, 0.009, 0.3474], ["Ge", 0.0018, 0.7529, 0.3492], ["Ge", 0.2461, 0.4972, 0.3519], ["Ge", 0.5023, 0.2517, 0.351], ["Ge", 0.7565, 0.0061, 0.35], ["Ge", 0.5016, 0.7529, 0.3476], ["Ge", 0.7505, 0.4938, 0.3505], ["Ge", 0.125, 0.125, 0.305], ["Ge", 0.375, 0.375, 0.305], ["Ge", 0.125, 0.625, 0.305], ["Ge", 0.375, 0.875, 0.305], ["Ge", 0.625, 0.125, 0.305], ["Ge", 0.875, 0.375, 0.305], ["Ge", 0.625, 0.625, 0.305], ["Ge", 0.875, 0.875, 0.305], ["Ge", 0.0, 0.0, 0.2615], ["Ge", 0.25, 0.25, 0.2615], ["Ge", 0.0, 0.5, 0.2615], ["Ge", 0.25, 0.75, 0.2615], ["Ge", 0.5, 0.0, 0.2615], ["Ge", 0.75, 0.25, 0.2615], ["Ge", 0.5, 0.5, 0.2615], ["Ge", 0.75, 0.75, 0.2615], ["Ge", 0.125, 0.375, 0.2179], ["Ge", 0.375, 0.125, 0.2179], ["Ge", 0.125, 0.875, 0.2179], ["Ge", 0.375, 0.625, 0.2179], ["Ge", 0.625, 0.375, 0.2179], ["Ge", 0.875, 0.125, 0.2179], ["Ge", 0.625, 0.875, 0.2179], ["Ge", 0.875, 0.625, 0.2179], ["Ge", 0.0, 0.25, 0.1743], ["Ge", 0.25, 0.0, 0.1743], ["Ge", 0.0, 0.75, 0.1743], ["Ge", 0.25, 0.5, 0.1743], ["Ge", 0.5, 0.25, 0.1743], ["Ge", 0.75, 0.0, 0.1743], ["Ge", 0.5, 0.75, 0.1743], ["Ge", 0.75, 0.5, 0.1743], ["Ge", 0.125, 0.125, 0.1307], ["Ge", 0.375, 0.375, 0.1307], ["Ge", 0.125, 0.625, 0.1307], ["Ge", 0.375, 0.875, 0.1307], ["Ge", 0.625, 0.125, 0.1307], ["Ge", 0.875, 0.375, 0.1307], ["Ge", 0.625, 0.625, 0.1307], ["Ge", 0.875, 0.875, 0.1307], ["Ge", 0.9969, 0.0054, 0.0859], ["Ge", 0.2495, 0.2548, 0.0879], ["Ge", 0.997, 0.5062, 0.0861], ["Ge", 0.2507, 0.7522, 0.0874], ["Ge", 0.495, 0.0051, 0.0876], ["Ge", 0.7519, 0.2518, 0.0851], ["Ge", 0.4995, 0.4993, 0.0874], ["Ge", 0.7509, 0.7541, 0.0891], ["Ge", 0.1275, 0.3833, 0.0452], ["Ge", 0.3811, 0.1404, 0.0443], ["Ge", 0.1354, 0.8876, 0.0459], ["Ge", 0.3805, 0.6315, 0.0453], ["Ge", 0.6215, 0.3757, 0.0428], ["Ge", 0.8801, 0.1349, 0.0389], ["Ge", 0.6322, 0.887, 0.0488], ["Ge", 0.88, 0.6442, 0.044], ["Ge", 0.0349, 0.245, 0.9981], ["Ge", 0.2398, 0.034, 0.0037], ["Ge", 0.0084, 0.7759, 0.0018], ["Ge", 0.2738, 0.4884, 0.0039], ["Ge", 0.5079, 0.2459, 0.9948], ["Ge", 0.7229, 0.0287, 0.0018], ["Ge", 0.5294, 0.7444, 0.0081], ["Ge", 0.7334, 0.5292, 0.0073], ["O", 0.3936, 0.8374, 0.61], ["O", 0.4964, 0.8632, 0.8212], ["O", 0.0147, 0.3283, 0.9529], ["Si", 0.6855, 0.179, 0.8191], ["Si", 0.526, 0.4745, 0.518], ["O", 0.4577, 0.4708, 0.474], ["O", 0.4417, 0.5606, 0.6998], ["O", 0.4825, 0.1796, 0.6351], ["O", 0.3723, 0.8713, 0.4528], ["Si", 0.8474, 0.2835, 0.7618], ["O", 0.3164, 0.2408, 0.5007], ["O", 0.5361, 0.017, 0.4817], ["O", 0.1527, 0.7923, 0.7774], ["O", 0.9741, 0.8863, 0.9653], ["O", 0.6026, 0.296, 0.8203], ["O", 0.0248, 0.5613, 0.4879], ["O", 0.3471, 0.0069, 0.7581], ["Si", 0.1827, 0.6579, 0.9405], ["Nb", 0.8063, 0.7438, 0.8528], ["O", 0.706, 0.283, 0.6475], ["Si", 0.9167, 0.1365, 0.8693], ["Si", 0.0293, 0.1101, 0.7873], ["O", 0.6028, 0.391, 0.7082], ["O", 0.3205, 0.5036, 0.804], ["O", 0.6387, 0.0505, 0.6858], ["O", 0.568, 0.8209, 0.6684], ["Nb", 0.0883, 0.6845, 0.5215], ["O", 0.721, 0.8706, 0.8298], ["O", 0.7742, 0.789, 0.4808], ["Nb", 0.3775, 0.3768, 0.9204], ["Si", 0.0495, 0.5839, 0.8659], ["Si", 0.8783, 0.9337, 0.9315], ["O", 0.8262, 0.3213, 0.7148], ["O", 0.9153, 0.7641, 0.8066], ["O", 0.0095, 0.2407, 0.8789], ["Si", 0.0809, 0.3305, 0.908], ["O", 0.4622, 0.1229, 0.5499], ["O", 0.2221, 0.3081, 0.9153], ["O", 0.6042, 0.0635, 0.8184], ["O", 0.7556, 0.9518, 0.9562], ["O", 0.309, 0.9962, 0.8361], ["O", 0.4879, 0.8258, 0.9652], ["O", 0.7415, 0.2564, 0.4971], ["Si", 0.3696, 0.8658, 0.9416], ["O", 0.6811, 0.6907, 0.8963], ["Si", 0.3963, 0.248, 0.5422], ["O", 0.7636, 0.4838, 0.9565], ["Si", 0.7815, 0.393, 0.5054], ["O", 0.6168, 0.6344, 0.4477], ["O", 0.4075, 0.8833, 0.8952], ["O", 0.9707, 0.0675, 0.8303], ["O", 0.3281, 0.2801, 0.5854], ["Nb", 0.3923, 0.7091, 0.5713], ["O", 0.2495, 0.5312, 0.9499], ["O", 0.8283, 0.9509, 0.7027], ["Nb", 0.9948, 0.9484, 0.7005], ["Si", 0.3777, 0.8758, 0.8471], ["O", 0.4791, 0.588, 0.543], ["O", 0.951, 0.5674, 0.7367], ["O", 0.748, 0.7133, 0.7297], ["Si", 0.3504, 0.6186, 0.6667], ["O", 0.7074, 0.9583, 0.5399], ["O", 0.9996, 0.0092, 0.7545], ["O", 0.9164, 0.0579, 0.911], ["O", 0.4036, 0.9691, 0.6753], ["O", 0.6302, 0.6388, 0.986], ["O", 0.05, 0.1603, 0.6035], ["O", 0.0716, 0.4548, 0.8848], ["O", 0.1344, 0.1326, 0.9832], ["Nb", 0.6888, 0.4677, 0.8177], ["Nb", 0.5475, 0.9791, 0.5383], ["O", 0.2417, 0.7123, 0.5537], ["O", 0.2306, 0.539, 0.6668], ["O", 0.9985, 0.6002, 0.6611], ["O", 0.3079, 0.7518, 0.8397], ["O", 0.0052, 0.1258, 0.6825], ["Nb", 0.2739, 0.6672, 0.7905], ["O", 0.1289, 0.6693, 0.8957], ["O", 0.6254, 0.9063, 0.7555], ["O", 0.3158, 0.7483, 0.6823], ["Nb", 0.089, 0.2413, 0.6568], ["O", 0.5654, 0.9821, 0.6083], ["O", 0.1381, 0.1199, 0.4601], ["O", 0.185, 0.7317, 0.4755], ["O", 0.9791, 0.9393, 0.4671], ["O", 0.3152, 0.9864, 0.9597], ["O", 0.7728, 0.0416, 0.4677], ["O", 0.4812, 0.2601, 0.9401], ["Nb", 0.6468, 0.5509, 0.9201], ["O", 0.1122, 0.3518, 0.5397], ["O", 0.9778, 0.237, 0.7722], ["O", 0.0536, 0.5839, 0.5685], ["Nb", 0.9441, 0.0381, 0.6023], ["Si", 0.6126, 0.9266, 0.8045], ["Nb", 0.8509, 0.6435, 0.6859], ["Si", 0.4831, 0.9038, 0.6399], ["O", 0.6683, 0.4766, 0.5123], ["O", 0.9973, 0.925, 0.6392], ["O", 0.7572, 0.1806, 0.7758], ["O", 0.6834, 0.4527, 0.8763], ["O", 0.7833, 0.1791, 0.8568], ["O", 0.3705, 0.3769, 0.9883], ["O", 0.9727, 0.7877, 0.5267], ["O", 0.4049, 0.3611, 0.7432], ["O", 0.792, 0.0832, 0.6144], ["Si", 0.4642, 0.4198, 0.7028], ["O", 0.2725, 0.7637, 0.9492], ["O", 0.094, 0.6051, 0.8191], ["O", 0.3703, 0.7532, 0.758], ["O", 0.7228, 0.6247, 0.8191], ["O", 0.4949, 0.3508, 0.5397], ["O", 0.17, 0.5939, 0.744], ["Nb", 0.3176, 0.8882, 0.7163], ["O", 0.0839, 0.6595, 0.9768], ["O", 0.1703, 0.9339, 0.7032], ["O", 0.9825, 0.7831, 0.7172], ["O", 0.0928, 0.3549, 0.7027], ["O", 0.0251, 0.3736, 0.6267], ["O", 0.9126, 0.6158, 0.8701], ["Nb", 0.0135, 0.424, 0.5703], ["Nb", 0.0182, 0.7001, 0.7694], ["Si", 0.3026, 0.0854, 0.7969], ["O", 0.8607, 0.4006, 0.5462], ["O", 0.2503, 0.2078, 0.6553], ["Nb", 0.4225, 0.371, 0.8021], ["O", 0.8685, 0.8389, 0.8956], ["O", 0.8508, 0.4217, 0.4622], ["O", 0.7682, 0.5053, 0.67], ["O", 0.4804, 0.8323, 0.5388], ["Nb", 0.6955, 0.8529, 0.7052], ["O", 0.3985, 0.6142, 0.6201], ["Nb", 0.0956, 0.5185, 0.6988], ["Si", 0.7262, 0.3751, 0.6842], ["O", 0.1681, 0.1264, 0.7913], ["O", 0.6206, 0.1347, 0.9872], ["Nb", 0.8478, 0.926, 0.5021], ["O", 0.4095, 0.3765, 0.8656], ["Nb", 0.6409, 0.1264, 0.6395], ["O", 0.9353, 0.9997, 0.5477], ["O", 0.8184, 0.3976, 0.791], ["O", 0.7946, 0.7647, 0.6566], ["Si", 0.3681, 0.2609, 0.6327], ["O", 0.4074, 0.3729, 0.6601], ["O", 0.4871, 0.5153, 0.9275], ["O", 0.3711, 0.2095, 0.8049], ["O", 0.5462, 0.4897, 0.7923]]}, "structure_after_r2scan": {"lattice_angstrom": [[11.361, 0.0, 0.0], [0.0, 11.361, 0.0], [0.0, 0.0, 32.59]], "sites_fractional": [["Ge", 0.045, 0.0155, 0.4278], ["Ge", 0.2487, 0.218, 0.4481], ["Ge", 0.9772, 0.4868, 0.4381], ["Ge", 0.2697, 0.7597, 0.4293], ["Ge", 0.4773, 0.9646, 0.4324], ["Ge", 0.7594, 0.1754, 0.4451], ["Ge", 0.5248, 0.5085, 0.4271], ["Ge", 0.727, 0.7228, 0.4302], ["Ge", 0.1317, 0.3688, 0.4023], ["Ge", 0.3779, 0.1238, 0.3952], ["Ge", 0.1385, 0.8699, 0.3861], ["Ge", 0.3793, 0.6174, 0.3886], ["Ge", 0.6369, 0.3452, 0.3973], ["Ge", 0.8946, 0.1229, 0.3902], ["Ge", 0.6275, 0.8725, 0.3904], ["Ge", 0.8771, 0.62, 0.3908], ["Ge", 0.0095, 0.2591, 0.3496], ["Ge", 0.2561, 0.0055, 0.3469], ["Ge", 0.9991, 0.7493, 0.3478], ["Ge", 0.2446, 0.494, 0.3503], ["Ge", 0.5002, 0.249, 0.3497], ["Ge", 0.7535, 0.0022, 0.349], ["Ge", 0.5005, 0.7501, 0.3469], ["Ge", 0.7476, 0.4889, 0.3502], ["Ge", 0.125, 0.125, 0.305], ["Ge", 0.375, 0.375, 0.305], ["Ge", 0.125, 0.625, 0.305], ["Ge", 0.375, 0.875, 0.305], ["Ge", 0.625, 0.125, 0.305], ["Ge", 0.875, 0.375, 0.305], ["Ge", 0.625, 0.625, 0.305], ["Ge", 0.875, 0.875, 0.305], ["Ge", 0.0, 0.0, 0.2615], ["Ge", 0.25, 0.25, 0.2615], ["Ge", 0.0, 0.5, 0.2615], ["Ge", 0.25, 0.75, 0.2615], ["Ge", 0.5, 0.0, 0.2615], ["Ge", 0.75, 0.25, 0.2615], ["Ge", 0.5, 0.5, 0.2615], ["Ge", 0.75, 0.75, 0.2615], ["Ge", 0.125, 0.375, 0.2179], ["Ge", 0.375, 0.125, 0.2179], ["Ge", 0.125, 0.875, 0.2179], ["Ge", 0.375, 0.625, 0.2179], ["Ge", 0.625, 0.375, 0.2179], ["Ge", 0.875, 0.125, 0.2179], ["Ge", 0.625, 0.875, 0.2179], ["Ge", 0.875, 0.625, 0.2179], ["Ge", 0.0, 0.25, 0.1743], ["Ge", 0.25, 0.0, 0.1743], ["Ge", 0.0, 0.75, 0.1743], ["Ge", 0.25, 0.5, 0.1743], ["Ge", 0.5, 0.25, 0.1743], ["Ge", 0.75, 0.0, 0.1743], ["Ge", 0.5, 0.75, 0.1743], ["Ge", 0.75, 0.5, 0.1743], ["Ge", 0.125, 0.125, 0.1307], ["Ge", 0.375, 0.375, 0.1307], ["Ge", 0.125, 0.625, 0.1307], ["Ge", 0.375, 0.875, 0.1307], ["Ge", 0.625, 0.125, 0.1307], ["Ge", 0.875, 0.375, 0.1307], ["Ge", 0.625, 0.625, 0.1307], ["Ge", 0.875, 0.875, 0.1307], ["Ge", 0.9961, 0.0037, 0.0857], ["Ge", 0.2488, 0.2539, 0.0872], ["Ge", 0.9949, 0.506, 0.0861], ["Ge", 0.2496, 0.7513, 0.0872], ["Ge", 0.4939, 0.0036, 0.0877], ["Ge", 0.7502, 0.2512, 0.0848], ["Ge", 0.4981, 0.4984, 0.0871], ["Ge", 0.7494, 0.7535, 0.089], ["Ge", 0.12, 0.3779, 0.0442], ["Ge", 0.3746, 0.132, 0.0429], ["Ge", 0.1281, 0.88, 0.0445], ["Ge", 0.3739, 0.6259, 0.044], ["Ge", 0.6152, 0.3703, 0.0415], ["Ge", 0.8741, 0.1285, 0.0382], ["Ge", 0.6253, 0.8802, 0.0478], ["Ge", 0.8714, 0.6386, 0.0424], ["Ge", 0.0271, 0.2376, 0.9973], ["Ge", 0.2304, 0.026, 0.0024], ["Ge", 0.0001, 0.7669, 0.0004], ["Ge", 0.2689, 0.4779, 0.0039], ["Ge", 0.5031, 0.2355, 0.9941], ["Ge", 0.7167, 0.0206, 0.0013], ["Ge", 0.5215, 0.7378, 0.0067], ["Ge", 0.7242, 0.5236, 0.0057], ["O", 0.3846, 0.8137, 0.6087], ["O", 0.4825, 0.8443, 0.8219], ["O", 0.0028, 0.3165, 0.9512], ["Si", 0.6716, 0.1602, 0.818], ["Si", 0.5249, 0.4568, 0.5157], ["O", 0.4519, 0.4654, 0.4727], ["O", 0.4236, 0.538, 0.6983], ["O", 0.4677, 0.1572, 0.6335], ["O", 0.3682, 0.865, 0.4494], ["Si", 0.8311, 0.2643, 0.7601], ["O", 0.3134, 0.2292, 0.4977], ["O", 0.5282, 0.0045, 0.4813], ["O", 0.1467, 0.7733, 0.7687], ["O", 0.968, 0.8755, 0.9628], ["O", 0.5869, 0.2763, 0.8187], ["O", 0.029, 0.543, 0.4846], ["O", 0.326, 0.984, 0.7567], ["Si", 0.1723, 0.6437, 0.9409], ["Nb", 0.7998, 0.729, 0.8513], ["O", 0.6891, 0.2653, 0.6459], ["Si", 0.9039, 0.1236, 0.8678], ["Si", 0.0148, 0.0935, 0.7856], ["O", 0.5867, 0.3704, 0.7072], ["O", 0.3124, 0.483, 0.8024], ["O", 0.6245, 0.0293, 0.6845], ["O", 0.5567, 0.8, 0.6673], ["Nb", 0.0895, 0.6684, 0.5173], ["O", 0.7099, 0.8499, 0.8265], ["O", 0.7735, 0.7761, 0.4786], ["Nb", 0.3657, 0.363, 0.9203], ["Si", 0.0459, 0.5717, 0.8649], ["Si", 0.8678, 0.9218, 0.9306], ["O", 0.8101, 0.3007, 0.713], ["O", 0.9093, 0.7483, 0.8047], ["O", 0.9975, 0.2276, 0.877], ["Si", 0.0692, 0.3171, 0.9065], ["O", 0.4522, 0.1066, 0.5487], ["O", 0.2102, 0.2944, 0.9144], ["O", 0.5917, 0.0439, 0.8182], ["O", 0.7472, 0.9385, 0.9564], ["O", 0.2927, 0.9757, 0.8349], ["O", 0.4756, 0.8216, 0.9647], ["O", 0.7563, 0.2387, 0.4944], ["Si", 0.3536, 0.8524, 0.9417], ["O", 0.6713, 0.6739, 0.8931], ["Si", 0.3905, 0.2329, 0.54], ["O", 0.7515, 0.4738, 0.9549], ["Si", 0.7846, 0.3789, 0.5009], ["O", 0.6133, 0.627, 0.4449], ["O", 0.3829, 0.8562, 0.8943], ["O", 0.9549, 0.0525, 0.8286], ["O", 0.3228, 0.2681, 0.5829], ["Nb", 0.3927, 0.6866, 0.5698], ["O", 0.2386, 0.5171, 0.9499], ["O", 0.8131, 0.9303, 0.7028], ["Nb", 0.9814, 0.9272, 0.6984], ["Si", 0.3599, 0.8544, 0.8458], ["O", 0.489, 0.568, 0.5438], ["O", 0.9403, 0.5486, 0.7357], ["O", 0.7355, 0.6958, 0.7292], ["Si", 0.3332, 0.5951, 0.6648], ["O", 0.6997, 0.948, 0.5366], ["O", 0.9888, 0.9937, 0.7518], ["O", 0.9029, 0.046, 0.9096], ["O", 0.3884, 0.9431, 0.6752], ["O", 0.6189, 0.6307, 0.9834], ["O", 0.0365, 0.1418, 0.599], ["O", 0.0627, 0.4401, 0.882], ["O", 0.1263, 0.1258, 0.982], ["Nb", 0.6759, 0.4515, 0.8168], ["Nb", 0.5395, 0.9632, 0.5375], ["O", 0.2485, 0.6894, 0.5476], ["O", 0.2129, 0.5159, 0.6648], ["O", 0.981, 0.5743, 0.6599], ["O", 0.2906, 0.7326, 0.8356], ["O", 0.984, 0.1021, 0.6759], ["Nb", 0.266, 0.6408, 0.7874], ["O", 0.1279, 0.6535, 0.8947], ["O", 0.6053, 0.8882, 0.7548], ["O", 0.2973, 0.7249, 0.6803], ["Nb", 0.0747, 0.2198, 0.6529], ["O", 0.5522, 0.9614, 0.6075], ["O", 0.1358, 0.1132, 0.4563], ["O", 0.1809, 0.7212, 0.4708], ["O", 0.9756, 0.939, 0.4674], ["O", 0.2992, 0.9759, 0.9571], ["O", 0.7626, 0.0244, 0.4626], ["O", 0.4708, 0.2475, 0.9392], ["Nb", 0.6334, 0.5378, 0.919], ["O", 0.1103, 0.3366, 0.5354], ["O", 0.9622, 0.2189, 0.7698], ["O", 0.0591, 0.5689, 0.5654], ["Nb", 0.9305, 0.0191, 0.6023], ["Si", 0.5976, 0.9072, 0.8041], ["Nb", 0.8359, 0.626, 0.6849], ["Si", 0.4703, 0.8827, 0.6394], ["O", 0.6651, 0.454, 0.5057], ["O", 0.9792, 0.9002, 0.6379], ["O", 0.7409, 0.1612, 0.7742], ["O", 0.6677, 0.4369, 0.8753], ["O", 0.7704, 0.1662, 0.8551], ["O", 0.3622, 0.3649, 0.9873], ["O", 0.9737, 0.7706, 0.5215], ["O", 0.3921, 0.339, 0.7433], ["O", 0.7768, 0.0655, 0.6123], ["Si", 0.4479, 0.3978, 0.7024], ["O", 0.2597, 0.7496, 0.9529], ["O", 0.0878, 0.5926, 0.8175], ["O", 0.3634, 0.7276, 0.7553], ["O", 0.7187, 0.6054, 0.818], ["O", 0.4927, 0.3319, 0.5362], ["O", 0.158, 0.5682, 0.7427], ["Nb", 0.2988, 0.862, 0.7156], ["O", 0.0663, 0.6464, 0.9743], ["O", 0.1536, 0.9123, 0.6991], ["O", 0.967, 0.7617, 0.7146], ["O", 0.0749, 0.3295, 0.6997], ["O", 0.0222, 0.3545, 0.6224], ["O", 0.9097, 0.6069, 0.8693], ["Nb", 0.0143, 0.4109, 0.5664], ["Nb", 0.0105, 0.6815, 0.7672], ["Si", 0.2864, 0.0641, 0.7957], ["O", 0.8613, 0.3957, 0.5417], ["O", 0.2351, 0.1846, 0.6506], ["Nb", 0.414, 0.3459, 0.8023], ["O", 0.854, 0.8283, 0.8942], ["O", 0.8501, 0.4109, 0.4573], ["O", 0.7513, 0.4874, 0.6697], ["O", 0.4778, 0.814, 0.5378], ["Nb", 0.6799, 0.8354, 0.7055], ["O", 0.3836, 0.5902, 0.6185], ["Nb", 0.0793, 0.4936, 0.6975], ["Si", 0.7097, 0.3563, 0.683], ["O", 0.1534, 0.1107, 0.7907], ["O", 0.6179, 0.1282, 0.9849], ["Nb", 0.8407, 0.9148, 0.4996], ["O", 0.3954, 0.3584, 0.8645], ["Nb", 0.6273, 0.1067, 0.6385], ["O", 0.9229, 0.9732, 0.5487], ["O", 0.8024, 0.3783, 0.7891], ["O", 0.7791, 0.7445, 0.6552], ["Si", 0.3555, 0.2408, 0.6306], ["O", 0.3903, 0.3494, 0.66], ["O", 0.4729, 0.503, 0.9254], ["O", 0.3599, 0.1856, 0.8036], ["O", 0.5343, 0.4714, 0.7912]]}, "definitions": "The barrier for holes is the channel's valence edge less the insulator's, and that for electrons is the insulator's conduction edge less the channel's. By our own rule, the glass's valence edge passes over one filled level for every 20 anions, which in oxides usually puts it 0.2 to 0.7 eV under the highest, and with nitrogen can put it further. Its conduction edge passes over up to as many empty levels that are spread over fewer than ten atoms.", "run_times": ["r²SCAN and HSE06 on the channel's crystal in our DFT code (8 atoms): 44 s on 16 vCPUs (Intel Xeon).", "melt, quench and vibrations of the glass with PET-MAD, 6 runs (104 atoms): 958 to 1,610 s each on 4 vCPUs (AMD EPYC, Intel Xeon).", "r²SCAN relaxation of the glass in our DFT code, 6 runs (104 atoms): 196 to 941 s each on 16 vCPUs (AMD EPYC, Intel Xeon).", "levels of the glass in our DFT code, once with HSE06 and twice with dielectric-dependent PBE0, 6 runs (104 atoms): 243 to 630 s each on 16 vCPUs (AMD EPYC, Intel Xeon).", "melt and quench of the insulator on the channel with PET-MAD, 10 runs (234 atoms): 510 to 1,268 s each on 16 vCPUs (AMD EPYC, Intel Xeon).", "r²SCAN relaxation of the stack in our DFT code, 10 runs (234 atoms): 346 to 1,072 s each on 16 vCPUs (AMD EPYC, Intel Xeon)."]}